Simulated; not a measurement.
{"material": "TiOsSi", "space_group": "Ima2 (46)", "method": "Plane-wave PAW DFT in our DFT code, on a perfect, fully ordered crystal, which may really be disordered, or stable only at another pressure or temperature. The main method, r²SCAN, relaxed it at 0 K within its space group, and searched its primitive cell for a lower electronic or magnetic state. Its Fermi surface is in r²SCAN, PBEsol, LAK (the meta-GGA of Lebeda, Aschebrock and Kümmel), HSE06 and r²SCAN with spin–orbit coupling, all from that structure and any moments, with no further search. Spin–orbit coupling is left out unless it's named. The interpolated bands were cut into sheets at a row of energies, for a thermal mean at 295 K, and Chambers's formula was summed over the electrons' semiclassical orbits on them, without magnetic breakdown. Except in any section on phonons, the scattering isn't calculated. Every state is assumed to have either the same mean free path λ or the same relaxation time, whose size then cancels from the weak-field Hall coefficient. In r²SCAN with spin–orbit coupling the sheets are the program's coarser ones, since the run with the usual ones failed. The Hall tensors for assumed scattering in r²SCAN with spin–orbit coupling, at 295 K, and any bands' parts of them, come instead from further runs, in which our own code summed the weak-field limit of Chambers's formula over the sheets' triangles, with no orbits. Those sheets were cut at the usual accuracy.", "definitions": "The Hall tensor R is that of E = (R B) × J, and is negative for electrons. Its mean is a third of its trace. The Hall density is 1/|eR|, from that mean, and counts the carriers only for a single round pocket. ρλ is the resistivity times an equal path, and its mean is that of the mean conductivity. The Hall mobility is the size of the mean R over the mean resistivity, so in an anisotropic metal it mixes directions. It's left out where the anisotropy is extreme, or puts it above the mobility for every choice of axes. The ballistic conductance is per area of the named plane. x lies along a, y in the plane of a and b, and z at right angles to both.", "tests": "Our tests, as shares of a Hall tensor's largest component (or of 0.5e-10 m³/C, if that is more), for assumed scattering: in the main method, finer meshes and sheets moved about 4,000 metals' tensors at 0 K by a median 0.3%, about one in 100 by over 10%, and the worst by 56%. Our own sum over the triangles stands in for the orbits where the usual sheets failed, where ρλ differs over tenfold between directions, or where the tensors at 0 and 295 K lie very far apart. In PBEsol, VASP with BoltzTraP2 repeated 131 cells of up to 8 atoms within a median 2.5% for equal paths and 5% for equal times, though a tenth were over about 20% off, and the worst 73%. The finer settings moved the mean transverse magnetoresistance at 100 T nm by a median 0.3% of itself and up to 20%, where it's over 0.001%. HSE06's k-mesh is twice as coarse as the others', and neither it nor the phonons' meshes were tested.", "lab_check": "Our Hall coefficients missed their lab check, which was fixed beforehand for equal paths. In 15 nonmagnetic compounds at room temperature, two of them silicides and none an aluminide, the main method's differed from the measured ones by a median 59%, with one sign wrong, and 5 of 14 elements' signs were wrong too. For equal times the compounds' differed by 57%, with no sign wrong. With the phonons' own scattering they differed by 39%, with no sign wrong, in the 14 that gave a value. Most of the measurements are of films or were read off figures, and three doubtful ones were left out. Other studies of three of our worst misses, which we looked for only afterwards, differ from those used by up to tenfold and lie nearer to ours, so these figures may overstate our errors up to twofold.", "doubts": ["Some of these results are doubtful; see the notes after them."], "with_the_phonons'_scattering": "Its phonons weren't calculated, so its stability is unchecked too.", "Hall_coefficient_at_295_K_for_assumed_scattering_1e-10_m3_C": {"r²SCAN": {"equal_mean_free_paths": {"field along a": 0.452, "field along b": 5.53, "field along c": -9.71, "mean": -1.25}, "equal_relaxation_times": {"field along a": -4.41, "field along b": 5.51, "field along c": -2.37, "mean": -0.424}}, "PBEsol": {"equal_mean_free_paths": {"field along a": 2.3, "field along b": 4.71, "field along c": -8.84, "mean": -0.609}, "equal_relaxation_times": {"field along a": -1.82, "field along b": 4.5, "field along c": -2.23, "mean": 0.15}}, "LAK": {"equal_mean_free_paths": {"field along a": 0.397, "field along b": 5.57, "field along c": -10.1, "mean": -1.39}, "equal_relaxation_times": {"field along a": -4.27, "field along b": 5.33, "field along c": -1.88, "mean": -0.272}}, "HSE06": {"equal_mean_free_paths": {"field along a": -2.93, "field along b": 11.1, "field along c": -11.3, "mean": -1.05}, "equal_relaxation_times": {"field along a": -12.1, "field along b": 8.9, "field along c": -2.19, "mean": -1.79}}, "r²SCAN with spin–orbit coupling": {"equal_mean_free_paths": {"field along a": -1.08, "field along b": 4.28, "field along c": -9.89, "mean": -2.23}, "equal_relaxation_times": {"field along a": -4.77, "field along b": 3.94, "field along c": -2.85, "mean": -1.23}}}, "its_mean_for_equal_paths": {"sign": "All 5 methods with a value have it negative, though they share that assumption.", "range_across_methods_1e-10_m3_C": 1.62, "as_percent_of_their_mean_size": 120.0, "equal_times_give_the_opposite_sign_in": ["PBEsol"]}, "from_that_mean": {"r²SCAN": {"sign": "as of electrons", "Hall_density_1e22_per_cm3": 5.01, "Hall_density_per_atom": 0.713, "Hall_mobility_for_each_nm_of_path_cm2_V_s": 0.331}, "LAK": {"sign": "as of electrons", "Hall_density_1e22_per_cm3": 4.49, "Hall_density_per_atom": 0.639, "Hall_mobility_for_each_nm_of_path_cm2_V_s": 0.356}, "r²SCAN with spin–orbit coupling": {"sign": "as of electrons", "Hall_density_1e22_per_cm3": 2.79, "Hall_density_per_atom": 0.398, "Hall_mobility_for_each_nm_of_path_cm2_V_s": 0.584}}, "by_band_in_r²SCAN_for_equal_paths": {"about": "The bands near the Fermi level, upwards in energy, but for those with next to no part. Two that a screw axis sticks together on a face of the zone count as one.", "bands": [{"percent_of_the_conductivity": 1.5, "part_of_the_mean_Hall_coefficient_1e-10_m3_C": 1.64}, {"percent_of_the_conductivity": 47.9, "part_of_the_mean_Hall_coefficient_1e-10_m3_C": 8.98}, {"percent_of_the_conductivity": 44.9, "part_of_the_mean_Hall_coefficient_1e-10_m3_C": -6.7}, {"percent_of_the_conductivity": 5.7, "part_of_the_mean_Hall_coefficient_1e-10_m3_C": -5.16}]}, "magnetoresistance": {"about": "The rise of the resistivity in a field, in % and to no finer than 0.001, for equal paths. It depends only on the field times the path. A mean is over fields and currents along x, y and z. These values have no lab check.", "transverse_mean": {"r²SCAN": {"100 T nm": 1.9, "1000 T nm": 51.0}, "PBEsol": {"100 T nm": 1.9, "1000 T nm": 52.0}, "LAK": {"100 T nm": 1.9, "1000 T nm": 53.0}, "HSE06": {"100 T nm": 1.8, "1000 T nm": 56.0}, "r²SCAN with spin–orbit coupling": {"100 T nm": 2.0, "1000 T nm": 49.0}}, "longitudinal_mean": {"r²SCAN": {"100 T nm": 0.62, "1000 T nm": 13.0}, "PBEsol": {"100 T nm": 0.67, "1000 T nm": 14.0}, "LAK": {"100 T nm": 0.58, "1000 T nm": 12.0}, "HSE06": {"100 T nm": 0.43, "1000 T nm": 9.1}, "r²SCAN with spin–orbit coupling": {"100 T nm": 0.62, "1000 T nm": 13.0}}, "in_r²SCAN_at_100_T_nm": {"field along x": {"current along x": 0.2, "current along y": 0.99, "current along z": 0.79}, "field along y": {"current along x": 2.5, "current along y": 1.0, "current along z": 1.6}, "field along z": {"current along x": 2.3, "current along y": 3.1, "current along z": 0.64}}}, "Fermi_surface": {"r²SCAN": {"rho_lambda_1e-16_ohm_m2": {"along a": 21.7, "along b": 61.6, "along c": 57.5, "mean": 37.7}, "mean_speed_1e5_m_s": 2.98, "ballistic_conductance_1e15_S_m2": {"(001)": 0.14, "(100)": 0.272, "(010)": 0.125, "(110)": 0.254, "(101)": 0.219, "(011)": 0.146, "(111)": 0.215}}, "PBEsol": {"rho_lambda_1e-16_ohm_m2": {"along a": 20.5, "along b": 57.5, "along c": 55.8, "mean": 35.7}, "mean_speed_1e5_m_s": 2.78, "ballistic_conductance_1e15_S_m2": {"(001)": 0.146, "(100)": 0.289, "(010)": 0.135, "(110)": 0.268, "(101)": 0.23, "(011)": 0.153, "(111)": 0.227}}, "LAK": {"rho_lambda_1e-16_ohm_m2": {"along a": 22.7, "along b": 62.3, "along c": 59.4, "mean": 39.0}, "mean_speed_1e5_m_s": 3.03, "ballistic_conductance_1e15_S_m2": {"(001)": 0.135, "(100)": 0.26, "(010)": 0.122, "(110)": 0.244, "(101)": 0.21, "(011)": 0.141, "(111)": 0.208}}, "HSE06": {"rho_lambda_1e-16_ohm_m2": {"along a": 28.3, "along b": 71.6, "along c": 70.2, "mean": 47.2}, "mean_speed_1e5_m_s": 3.73, "ballistic_conductance_1e15_S_m2": {"(001)": 0.114, "(100)": 0.209, "(010)": 0.104, "(110)": 0.199, "(101)": 0.173, "(011)": 0.119, "(111)": 0.171}}, "r²SCAN with spin–orbit coupling": {"rho_lambda_1e-16_ohm_m2": {"along a": 22.3, "along b": 61.1, "along c": 58.5, "mean": 38.3}, "mean_speed_1e5_m_s": 2.84, "ballistic_conductance_1e15_S_m2": {"(001)": 0.138, "(100)": 0.265, "(010)": 0.126, "(110)": 0.248, "(101)": 0.215, "(011)": 0.143, "(111)": 0.212}}}, "at_0_K": {"Hall_coefficient_1e-10_m3_C": {"r²SCAN": {"equal_mean_free_paths": {"field along a": 0.566, "field along b": 3.41, "field along c": -11.8, "mean": -2.62}, "equal_relaxation_times": {"field along a": -5.02, "field along b": 5.45, "field along c": -2.99, "mean": -0.855}}, "HSE06": {"equal_mean_free_paths": {"field along a": -2.9, "field along b": 13.4, "field along c": -15.6, "mean": -1.68}, "equal_relaxation_times": {"field along a": -12.9, "field along b": 9.36, "field along c": -3.35, "mean": -2.3}}}, "largest_change_of_a_component_with_finer_meshes_and_sheets_in_r²SCAN": {"equal_mean_free_paths": {"1e-10_m3_C": 0.059, "percent_of_the_largest_component": 0.5}, "equal_relaxation_times": {"1e-10_m3_C": 0.023, "percent_of_the_largest_component": 0.4}}}, "copper_calculated_likewise": {"Hall_coefficient_at_295_K_1e-10_m3_C": {"with_the_phonons'_scattering": {"r²SCAN": -0.399, "PBEsol": -0.389, "RPBE": -0.477}, "equal_mean_free_paths": {"r²SCAN": -0.357, "PBEsol": -0.358, "LAK": -0.35, "HSE06": -0.375}, "equal_relaxation_times": {"r²SCAN": -0.452, "PBEsol": -0.453, "LAK": -0.444, "HSE06": -0.472}}, "transverse_magnetoresistance_at_100_T_nm_percent": {"r²SCAN": 0.027, "PBEsol": 0.027, "LAK": 0.027, "HSE06": 0.028}}, "structure_in_r²SCAN": {"conventional_cell": {"lengths_A": [7.0903, 11.163, 6.4716], "angles_deg": [90.0, 90.0, 90.0]}, "primitive_vectors_A": [[-3.5452, 5.5815, 3.2358], [3.5452, -5.5815, 3.2358], [3.5452, 5.5815, -3.2358]], "fractional_sites": [["Ti", 0.0035, 0.2501, 0.2535], ["Ti", 0.9966, 0.7501, 0.7465], ["Ti", 0.5763, 0.6022, 0.4741], ["Ti", 0.1281, 0.1022, 0.5259], ["Ti", 0.5739, 0.1278, 0.9461], ["Ti", 0.1817, 0.6278, 0.0539], ["Os", 0.3287, 0.3287, 0.0], ["Os", 0.3287, 0.8287, 0.5], ["Os", 0.8344, 0.2432, 0.6626], ["Os", 0.5807, 0.1718, 0.3374], ["Os", 0.5807, 0.7432, 0.9089], ["Os", 0.8344, 0.6718, 0.0911], ["Si", 0.6226, 0.8404, 0.2821], ["Si", 0.5583, 0.3404, 0.7179], ["Si", 0.2462, 0.5861, 0.6745], ["Si", 0.9117, 0.5718, 0.3255], ["Si", 0.9117, 0.0861, 0.8399], ["Si", 0.2462, 0.0718, 0.1601]]}, "notes_on_the_results": {"doubts": ["In HSE06 the program warned of a possible lower state, with a gap or unpaired spins, though true metals can get that warning too. None was searched for.", "For a field along at least one axis, the Hall coefficient's sign depends on the scattering.", "In r²SCAN its bands' parts of the mean Hall coefficient for equal paths nearly cancel, so unequal scattering could change even its sign.", "In r²SCAN its ρλ differs 2.8-fold between directions, so a polycrystal's Hall coefficient can lie far from this mean."]}, "run_times": ["relaxation of the crystal in our DFT code, with no result as it ran out of memory: 535 s on 32 vCPUs (Intel Xeon).", "relaxation of the crystal in our DFT code, with no result as it ran out of memory: 402 s on 60 vCPUs (AMD EPYC).", "r²SCAN relaxation of the crystal, with a search for lower electronic states, in our DFT code (18 atoms): 203 s on 32 vCPUs (AMD EPYC).", "r²SCAN Fermi sheets at 295 K, with their orbits in a magnetic field, in our DFT code (18 atoms): 1,102 s on 16 vCPUs (Intel Xeon).", "r²SCAN Fermi sheets at 0 K, with their orbits in a magnetic field, in our DFT code, 2 runs (18 atoms): 235 to 384 s each on 16 vCPUs (AMD EPYC, Intel Xeon).", "PBEsol Fermi sheets at 295 K, with their orbits in a magnetic field, in our DFT code (18 atoms): 505 s on 16 vCPUs (AMD EPYC 9755).", "LAK Fermi sheets at 295 K, with their orbits in a magnetic field, in our DFT code (18 atoms): 370 s on 16 vCPUs (Intel Xeon).", "HSE06 Fermi sheets at 295 K, with their orbits in a magnetic field, in our DFT code (18 atoms): 504 s on 16 vCPUs (AMD EPYC).", "HSE06 Fermi sheets at 0 K, with their orbits in a magnetic field, in our DFT code (18 atoms): 437 s on 16 vCPUs (Intel Xeon).", "r²SCAN with spin–orbit coupling Fermi sheets at 295 K, with their orbits in a magnetic field, in our DFT code, in which at least one calculation stopped for want of memory, 2 runs: 219 to 962 s each on 16 vCPUs (AMD EPYC, Intel Xeon).", "r²SCAN with spin–orbit coupling Fermi sheets at 295 K, with their orbits in a magnetic field, in our DFT code (18 atoms): 159 s on 32 vCPUs (AMD EPYC).", "r²SCAN with spin–orbit coupling Fermi sheets at 295 K, for the sum over their triangles, in our DFT code, in which at least one calculation stopped for want of memory, 2 runs: 217 to 317 s each on 16 vCPUs (AMD EPYC).", "r²SCAN with spin–orbit coupling Fermi sheets at 295 K, for the sum over their triangles, in our DFT code, 2 runs (18 atoms): 415 to 1,544 s each on 32 vCPUs (AMD EPYC, Intel Xeon).", "r²SCAN with spin–orbit coupling Fermi sheets at 295 K, for the sum over their triangles, in our DFT code, in which at least one calculation stopped for want of memory (18 atoms): 440 s on 32 vCPUs (AMD EPYC)."]}